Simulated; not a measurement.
{"formula": "Au14SnAs", "space_group": "Amm2", "property": "electric field gradients and quadrupole couplings", "method": {"name": "r²SCAN", "program": "dft", "known_error": "These runs use's own PAW data, which differ from the ground state's."}, "notes": ["The gradients are for atoms at rest. Vzz is the tensor's principal value of largest size. A coupling is the size of eQVzz/h, for the isotope's tabulated quadrupole moment Q (Stone, IAEA, INDC(NDS)-0833, 2021). A site's number counts its element's sites in the structure's order.", "Spin–orbit coupling is left out, which can move the gradients at and beside Au and Sn. In our tests it moved some heavy elements' by next to nothing, and Bi's in Bi₂Se₃ by over half."], "caution": "Some of these results are doubtful; see the notes after them.", "structure": {"cell": {"a": 9.607, "b": 5.889, "c": 10.174}, "sites": [["Au", "2a", 0, 0, 0.0001], ["Au", "2a", 0, 0, 0.5009], ["Au", "4c", 0.2482, 0, 0.1661], ["Au", "4c", 0.2497, 0, 0.6671], ["Au", "4d", 0, 0.2498, 0.7495], ["Au", "4e", 0.5, 0.2523, 0.5808], ["Au", "8f", 0.246, 0.2494, 0.9171], ["Sn", "2b", 0.5, 0, 0.3331], ["As", "2b", 0.5, 0, 0.8245]], "relaxed_in": "r²SCAN", "starting_structure": "a calculated one from the Alexandria database"}, "values": {"sites": {"Au1": {"Vzz_1e21_V_per_m2": -1.4, "asymmetry": 0.57, "Vzz_axis": "along a", "isotope": "197Au", "quadrupole_coupling_size_MHz": 18.5, "highest_NQR_line_MHz": 9.75}, "Au2": {"Vzz_1e21_V_per_m2": -1.01, "asymmetry": 0.71, "Vzz_axis": "along a", "isotope": "197Au", "quadrupole_coupling_size_MHz": 13.4, "highest_NQR_line_MHz": 7.24}, "Au3": {"Vzz_1e21_V_per_m2": 4.2, "asymmetry": 0.6, "Vzz_axis": "along its bonds to Au and Sn", "isotope": "197Au", "quadrupole_coupling_size_MHz": 55.6, "highest_NQR_line_MHz": 29.4}, "Au4": {"Vzz_1e21_V_per_m2": 3.52, "asymmetry": 0.68, "Vzz_axis": "along its bonds to As and Au", "isotope": "197Au", "quadrupole_coupling_size_MHz": 46.5, "highest_NQR_line_MHz": 25.0}, "Au5": {"Vzz_1e21_V_per_m2": -1.09, "asymmetry": 0.78, "Vzz_axis": "along a", "isotope": "197Au", "quadrupole_coupling_size_MHz": 14.4, "highest_NQR_line_MHz": 7.87}, "Au6": {"Vzz_1e21_V_per_m2": 8.33, "asymmetry": 0.73, "Vzz_axis": "at 35° to its shortest bond (to As)", "isotope": "197Au", "quadrupole_coupling_size_MHz": 110, "highest_NQR_line_MHz": 59.8}, "Au7": {"Vzz_1e21_V_per_m2": 5.01, "asymmetry": 0.71, "Vzz_axis": "at 31° to its shortest bond (to Au)", "isotope": "197Au", "quadrupole_coupling_size_MHz": 66.3, "highest_NQR_line_MHz": 35.8}, "Sn": {"Vzz_1e21_V_per_m2": -2.06, "asymmetry": 0.6}, "As": {"Vzz_1e21_V_per_m2": -5.24, "asymmetry": 0.16, "isotope": "75As", "quadrupole_coupling_size_MHz": 39.4, "highest_NQR_line_MHz": 19.8}}}, "ground_state": {"method": "r²SCAN", "program": "dft", "energy_above_hull_meV_per_atom": 84, "magnetic_order": "none"}, "notes_on_the_results": {"notes": ["At Au1, a coarser mesh of k-points changes the gradient by 9%.", "At Au2, a coarser mesh of k-points changes the gradient by 12%.", "At Au4, a coarser mesh of k-points changes the gradient by 9%.", "At Au5, a coarser mesh of k-points changes the gradient by 15%.", "At Au7, a coarser mesh of k-points changes the gradient by 6%.", "By Löwdin's projections in the DFT code, Au3's d orbitals hold 9.77 electrons, and dxy + dx²−y² − (dxz + dyz)/2 − dz² is +0.02, with z along the axis of Vzz; Au6's d orbitals hold 9.72 electrons, and dxy + dx²−y² − (dxz + dyz)/2 − dz² is +0.05, with z along the axis of Vzz; Au7's d orbitals hold 9.76 electrons, and dxy + dx²−y² − (dxz + dyz)/2 − dz² is +0.02, with z along the axis of Vzz. These counts move charge from anions to cations, so they compare only between sites with like neighbours, and to about 0.03 electron. A positive imbalance makes Vzz more positive, but uneven p orbitals, which aren't counted, often outweigh it.", "The gradient at Au1, Au2, Au3, Au4, Au5, Au6 and Au7 is less sure than the known error says. Those of linear gold(I) were 11 to 38% too small, and those of square-planar gold(III) up to 1.9 mm/s off, most of all where the measured one is near zero.", "At Sn and As, a coarser mesh of k-points may change the gradient by up to a quarter, or by 0.04 × 10²¹ V/m² where it is small."]}, "run_times": {"this_property": ["r²SCAN single point with electric field gradients (16 atoms, 640 k-points): 4.2 min on 4 vCPUs (Intel Xeon).", "r²SCAN single point with electric field gradients on a coarser k-mesh as a check (16 atoms, 375 k-points): 3.6 min on 4 vCPUs (Intel Xeon).", "r²SCAN single point (16 atoms, 864 k-points): 2.3 min on 16 vCPUs (Intel Xeon).", "Together these used 68 vCPU-minutes."]}}